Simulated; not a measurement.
{"material": "amorphous As₃₁Se₄₀Te₂₉", "family": "selector and phase-change alloys", "design": {"base": "Se", "second": "As", "second_percent": 31, "third": "Te", "third_percent": 29, "fourth": null, "fourth_percent": 0}, "nominal_atomic_percent": {"As": 31.0, "Se": 40.0, "Te": 29.0}, "method": "One cell of this glass, which learned potentials quenched from the melt and DFT then relaxed. One cell's values scatter about the glass's. The melts were cooled under a load, which was chosen to bring six trial glasses near their measured densities. So fast a quench leaves more disorder than a real glass has, and the composition may really crystallise or unmix. VASP then calculated the cells in r²SCAN+rVV10 at one k-point, without spin. A cell counts as relaxed if no force is over 0.15 eV/Å. A learned potential proposes how the ions follow a strain or a field, and directions in which it slides are pinned. That can leave one cell's modulus a fifth too high. The moduli are Voigt's averages, an upper bound. Neighbours are counted within 0.4 Å of the sum of their covalent radii but not across four-membered rings, and their means are over the atoms. The mean bond length averages each kind of bond's median. The formation energy is from the elements' crystals and molecules, whose runs had their own cutoff and k-meshes, with no correction. The electrons' responses are plain r²SCAN's. The spectrum is of independent electrons on a finer mesh, with the empty bands raised by HSE06's shift. Tauc's line is fitted where α is 100,000 to 400,000 per cm. The index is at 1550 nm, from that spectrum alone. The index leaves out the defects' absorption, below the Tauc gap or under 0.25 eV in r²SCAN. A nearly gapless cell's index can be a fifth from the others'.", "check_against_measurements": {"summary": "Against measurements on chalcogenide films and glasses, this method's mean error, and its root-mean-square error in a change, were: density 3% low and 4% (32 cases, and 1 with no value); Young's modulus 14% low and 20% (32 cases); index 7% high and 11% (18 cases); dielectric constant κ 4% high and 24% (8 cases, and 2 with no value); Tauc gap 22% low and 29% (27 cases). Over amorphous materials of all sorts, they were 1% high and 2% for 50 bond lengths, and 1% high and 13% for 53 coordination numbers. Between like materials the Tauc gap did no better than predicting no change. There were too few cases to judge dielectric constant κ. No formation energy or thermal conductivity was compared.", "properties": {"density": {"bar": "met", "least_change_taken_as_resolved": "10%"}, "Young's modulus": {"bar": "missed, with an error in a change of 20%, against a bar of 13% and 44% for predicting no change", "least_change_taken_as_resolved": "22%"}, "refractive index": {"bar": "missed, with an error in a change of 11%, against a bar of 3.5% and 22% for predicting no change", "least_change_taken_as_resolved": "13%"}, "mean bond length": {"bar": "missed, with an error in a change of 2.7% among films, against a bar of 2% and 22% for predicting no change", "least_change_taken_as_resolved": "4%"}, "mean coordination number": {"bar": "missed, with an error in a change of 13% (15% among films), against a bar of 10% and 69% for predicting no change", "least_change_taken_as_resolved": "17%"}}, "failed": {"Tauc gap, between like materials": "an error in a change of 29%, against a bar of 9% and 24% for predicting no change"}}, "atoms_in_the_cell": {"As": 32, "Se": 41, "Te": 30}, "density_g_per_cm3": 4.791, "youngs_modulus_gpa": 13.768, "mean_coordination": 2.369, "mean_bond_length_angstrom": 2.531, "formation_energy_ev_per_atom": 0.027, "static_dielectric_constant": 15.607, "refractive_index": 3.327, "tauc_gap_ev": 1.124, "bulk_modulus_gpa": 11.587, "shear_modulus_gpa": 5.288, "electronic_dielectric_constant": 10.451, "hse06_gap_between_levels_at_gamma_ev": 0.842, "failures": [], "structure_from_the_learned_potential": {"cubic_cell_side_angstrom": 14.769, "positions_angstrom": {"As": [[13.722, 6.823, 5.93], [0.618, 14.414, 0.794], [11.552, 5.776, 6.74], [13.202, 13.392, 11.05], [13.137, 13.66, 14.717], [6.048, 2.675, 9.028], [3.033, 4.294, 9.633], [0.97, 3.38, 12.451], [1.521, 11.369, 4.097], [10.989, 1.319, 0.759], [5.898, 3.073, 1.29], [3.772, 6.603, 6.604], [5.144, 10.886, 14.451], [1.989, 13.072, 12.204], [14.312, 8.363, 2.812], [12.209, 3.596, 12.206], [8.056, 7.3, 5.565], [13.799, 4.534, 9.247], [5.801, 7.358, 0.579], [7.088, 4.135, 3.177], [0.93, 5.213, 2.88], [3.692, 13.488, 9.02], [8.286, 11.195, 4.993], [1.076, 7.592, 8.807], [8.432, 3.588, 6.345], [7.822, 2.152, 0.056], [4.896, 14.418, 0.247], [7.21, 10.187, 2.986], [6.865, 5.42, 12.776], [5.335, 12.425, 6.299], [7.633, 8.078, 9.995], [3.443, 13.897, 5.353]], "Se": [[5.16, 0.969, 2.268], [10.435, 4.733, 13.459], [2.225, 5.526, 0.877], [6.9, 10.345, 10.56], [7.678, 5.791, 0.268], [5.942, 13.768, 8.249], [4.281, 6.322, 9.062], [6.379, 0.799, 13.492], [1.722, 7.439, 3.434], [14.004, 4.675, 13.44], [2.266, 4.75, 6.313], [2.168, 8.422, 6.836], [6.342, 12.595, 0.941], [13.414, 8.994, 4.946], [4.127, 13.905, 11.345], [12.746, 0.233, 12.768], [1.676, 0.335, 13.523], [10.144, 8.58, 5.644], [9.748, 11.381, 12.714], [8.359, 7.235, 12.106], [3.263, 12.778, 3.202], [13.973, 11.807, 13.508], [6.997, 13.249, 4.801], [14.308, 2.409, 10.171], [13.535, 7.796, 8.154], [4.816, 3.347, 10.968], [6.479, 8.875, 6.458], [10.192, 12.083, 3.753], [1.806, 12.383, 6.312], [1.89, 5.383, 11.446], [7.196, 2.301, 4.795], [8.827, 0.685, 1.673], [11.713, 5.069, 10.398], [4.775, 6.478, 13.291], [12.919, 3.792, 7.136], [6.936, 9.286, 14.376], [13.377, 6.174, 2.542], [12.37, 1.214, 2.72], [0.696, 13.767, 10.279], [3.355, 0.992, 8.033], [5.293, 5.527, 3.823]], "Te": [[4.68, 10.149, 9.384], [10.222, 8.484, 9.775], [13.343, 8.533, 12.519], [9.943, 13.254, 9.274], [3.627, 9.554, 1.407], [5.038, 9.469, 4.272], [11.016, 3.933, 1.041], [14.461, 2.088, 1.34], [14.007, 12.548, 3.399], [0.865, 9.905, 10.059], [9.115, 1.412, 7.714], [9.737, 12.022, 0.446], [11.296, 8.069, 14.403], [10.333, 4.634, 4.737], [12.142, 0.338, 9.307], [6.573, 5.045, 7.777], [0.741, 8.32, 14.108], [1.201, 11.013, 0.398], [1.176, 1.448, 4.634], [3.339, 3.489, 4.283], [3.065, 9.416, 11.579], [11.685, 10.182, 1.289], [0.926, 1.354, 7.364], [10.141, 10.173, 7.652], [8.28, 7.812, 2.968], [13.351, 13.39, 6.0], [8.412, 2.405, 10.182], [8.835, 13.62, 11.737], [10.727, 14.011, 5.347], [2.526, 3.163, 14.761]]}}, "structure_relaxed_by_dft": {"cubic_cell_side_angstrom": 14.857, "positions_angstrom": {"As": [[13.694, 6.724, 5.86], [0.6, 14.494, 0.897], [11.493, 5.766, 6.749], [13.178, 13.656, 11.224], [13.212, 13.771, 14.854], [6.309, 2.936, 8.956], [3.246, 4.541, 9.806], [1.119, 3.366, 12.556], [1.273, 11.054, 4.14], [11.174, 1.364, 0.935], [5.969, 3.054, 1.249], [4.0, 6.636, 6.886], [5.217, 10.926, 14.563], [1.843, 13.102, 12.395], [14.337, 8.408, 2.667], [12.466, 3.631, 12.145], [8.232, 7.432, 5.623], [13.945, 4.406, 9.017], [5.867, 7.377, 0.493], [7.299, 4.057, 3.107], [0.906, 5.288, 2.859], [3.523, 13.901, 9.138], [8.225, 11.336, 5.068], [1.022, 7.515, 8.832], [8.607, 3.475, 6.342], [8.003, 2.198, 0.123], [4.975, 14.537, 0.158], [6.953, 10.264, 3.183], [7.046, 5.35, 12.92], [5.295, 12.632, 6.636], [7.671, 8.06, 10.017], [3.043, 13.547, 5.4]], "Se": [[5.222, 0.946, 2.196], [10.595, 4.646, 13.392], [2.356, 5.448, 0.89], [6.818, 10.292, 10.577], [7.83, 5.914, 0.329], [5.801, 14.178, 8.336], [4.255, 6.679, 9.299], [6.658, 0.781, 13.599], [1.674, 7.513, 3.328], [14.191, 4.585, 13.574], [3.307, 4.317, 6.696], [1.992, 8.023, 6.718], [6.139, 12.68, 1.149], [13.462, 8.921, 4.871], [3.999, 14.104, 11.443], [12.895, 0.406, 12.985], [1.636, 0.309, 13.698], [10.311, 8.692, 5.792], [8.749, 11.72, 12.831], [8.466, 7.163, 12.101], [3.2, 12.358, 3.318], [14.183, 12.026, 13.552], [6.825, 13.348, 4.98], [14.403, 2.29, 10.036], [13.545, 7.629, 8.096], [5.187, 3.628, 10.966], [6.657, 8.996, 6.691], [9.958, 12.245, 3.649], [1.537, 11.966, 6.42], [1.952, 5.431, 11.62], [7.049, 2.437, 4.854], [8.966, 0.823, 1.843], [12.169, 5.286, 10.44], [4.946, 6.447, 13.261], [12.681, 3.672, 7.078], [7.06, 9.355, 14.573], [13.503, 6.194, 2.282], [12.562, 1.303, 2.903], [0.601, 13.763, 10.413], [3.095, 1.333, 8.304], [5.64, 5.769, 3.711]], "Te": [[4.619, 10.313, 9.346], [10.232, 8.649, 9.889], [13.426, 8.63, 12.624], [10.043, 13.406, 9.253], [3.677, 9.494, 1.324], [5.028, 9.437, 4.747], [11.132, 4.005, 0.94], [14.67, 2.096, 1.555], [13.995, 12.442, 3.447], [0.771, 9.938, 9.854], [9.204, 0.954, 7.766], [9.58, 12.154, 0.341], [11.389, 8.146, 14.49], [10.204, 4.793, 4.65], [12.287, 0.558, 9.43], [7.181, 5.214, 7.771], [0.827, 8.485, 14.123], [1.321, 11.054, 0.438], [1.643, 0.816, 4.658], [3.56, 4.354, 4.138], [2.899, 9.708, 11.53], [11.699, 10.431, 1.065], [0.789, 1.043, 7.268], [10.078, 10.324, 7.76], [8.225, 7.984, 3.024], [13.245, 13.238, 6.039], [8.609, 2.335, 10.1], [8.669, 14.022, 11.634], [10.772, 14.143, 5.17], [2.591, 3.091, 14.793]]}}, "run_times": ["melt and quench on a learned NEP in LAMMPS, and an anneal on PET-MAD-S 1.6, 6 runs (97 to 103 atoms): 814 to 1,499 s each on 4 vCPUs (AMD EPYC, Intel Xeon).", "r²SCAN+rVV10 relaxation in VASP, 6 runs (97 to 103 atoms): 1,382 to 3,328 s each on 16 vCPUs (AMD EPYC, Intel Xeon).", "r²SCAN response to a field in VASP, 4 runs (97 to 103 atoms): 2,540 to 3,427 s each on 16 vCPUs (AMD EPYC).", "r²SCAN+rVV10 force constants in VASP, 4 runs (97 to 103 atoms): 635 to 1,044 s each on 16 vCPUs (AMD EPYC, Intel Xeon).", "r²SCAN+rVV10 elastic constants in VASP, 6 runs (97 to 103 atoms): 751 to 1,462 s each on 16 vCPUs (AMD EPYC, Intel Xeon).", "HSE06 levels in VASP, 4 runs (97 to 103 atoms): 154 to 370 s each on 16 vCPUs (AMD EPYC).", "r²SCAN optical spectrum in VASP, 4 runs (97 to 103 atoms): 423 to 846 s each on 16 vCPUs (AMD EPYC)."]}